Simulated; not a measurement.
{"formula": "RbGa(HPO3)2", "space_group": "P6_3mc", "property": "electric field gradients and quadrupole couplings", "method": {"name": "r²SCAN", "program": "dft", "known_error": "In our tests on 74 crystals, 83 quadrupole couplings of various elements lay typically 10% from the measured ones, and within 25% four times in five, though small ones can be far off."}, "notes": ["The gradients are for atoms at rest. Vzz is the tensor's principal value of largest size. A coupling is the size of eQVzz/h, for the isotope's tabulated quadrupole moment Q (Stone, IAEA, INDC(NDS)-0833, 2021). A site's number counts its element's sites in the structure's order.", "Our tests had no ²H. Where water or a CH₃, NH₃ or NH₄ group turns, a measured coupling is an average, and can be far smaller.", "The remaining notes are on the crystal's structure and ground state.", "The gap in r²SCAN is typically 20 to 30% too narrow, by our tests."], "values": {"sites": {"Rb": {"Vzz_1e21_V_per_m2": -1.44, "asymmetry": 0.0, "isotope": "87Rb", "quadrupole_coupling_size_MHz": 4.65, "highest_NQR_line_MHz": 2.33}, "Ga": {"Vzz_1e21_V_per_m2": 1.46, "asymmetry": 0.0, "Vzz_axis": "along c", "isotope": "69Ga", "quadrupole_coupling_size_MHz": 6.04, "highest_NQR_line_MHz": 3.02}, "H1": {"Vzz_1e21_V_per_m2": 1.78, "asymmetry": 0.0, "isotope": "2H", "quadrupole_coupling_size_MHz": 0.123, "highest_NQR_line_MHz": 0.092}, "H2": {"Vzz_1e21_V_per_m2": 1.64, "asymmetry": 0.0, "isotope": "2H", "quadrupole_coupling_size_MHz": 0.113, "highest_NQR_line_MHz": 0.085}, "P1": {"Vzz_1e21_V_per_m2": -2.62, "asymmetry": 0.0}, "P2": {"Vzz_1e21_V_per_m2": -1.29, "asymmetry": 0.0}, "O1": {"Vzz_1e21_V_per_m2": 9.1, "asymmetry": 0.57, "isotope": "17O", "quadrupole_coupling_size_MHz": 5.63, "highest_NQR_line_MHz": 1.6}, "O2": {"Vzz_1e21_V_per_m2": 10.5, "asymmetry": 0.26, "isotope": "17O", "quadrupole_coupling_size_MHz": 6.5, "highest_NQR_line_MHz": 1.92}}}, "structure": {"cell": {"a": 5.278, "c": 12.788}, "sites": [["Rb", "2b", "1/3", "2/3", 0], ["Ga", "2b", "1/3", "2/3", 0.2938], ["H", "2a", 0, 0, 0.2365], ["H", "2b", "1/3", "2/3", 0.5616], ["P", "2a", 0, 0, 0.3451], ["P", "2b", "1/3", "2/3", 0.6713], ["O", "6c", 0.159, 0.841, 0.3838], ["O", "6c", 0.4942, 0.5058, 0.7013]], "relaxed_in": "r²SCAN", "starting_structure": "a calculated one from the Open Quantum Materials Database"}, "ground_state": {"method": "r²SCAN", "program": "dft", "energy_above_hull_meV_per_atom": 2, "magnetic_order": "none"}, "notes_on_the_results": {"notes": ["By Löwdin's projections, Ga's p orbital along the axis of Vzz holds 0.43 electrons, and the two across it 0.43 each on average. These counts move charge from anions to cations, so they compare only between sites with like neighbours, and to about 0.03 electron. In our tests an imbalance of under 0.2 electron followed the gradient poorly."]}, "run_times": {"this_property": ["r²SCAN single point with electric field gradients (24 atoms, 147 k-points): 20 s on 4 vCPUs (Intel Xeon).", "r²SCAN single point (24 atoms, 147 k-points): 28 s on 4 vCPUs (Intel Xeon).", "Together these used 3.2 vCPU-minutes."]}}